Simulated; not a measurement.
{"series": "Ni in the voids of amorphous conductors", "what_changes": "the host", "about": "These values are gathered from the members' own records, and the series may have further members that aren't given here. A pair of members is compared in the methods that have both. The methods disagree on it if two put it in opposite orders, each by more than any stated margin, and it's otherwise too close to tell if one is within that margin. Signs are counted likewise. A percentage is null where the mean size is within the margin. Agreement between methods doesn't show that they're right.", "quantities": [{"quantity": "the mean solution energy of an extra atom that was put into a void, against its element, in eV", "methods_and_checks": [{"for": ["amorphous Al₆₀Ti₄₀", "amorphous Co₅₀Ta₅₀", "amorphous Co₅₀Zr₅₀", "amorphous Co₅₅W₄₅", "amorphous Cu₅₀Ta₅₀", "amorphous Cu₅₀Zr₅₀", "amorphous Ir₄₅Ta₅₅", "amorphous Ni₅₀Ta₅₀", "amorphous Ni₅₀Zr₅₀", "amorphous Ni₅₅W₄₅", "amorphous Ni₆₀Nb₄₀", "amorphous Ru₅₀Ta₅₀", "amorphous Ru₅₀Ti₅₀", "amorphous Ru₅₀Zr₅₀", "amorphous Ru₇₀Ta₃₀", "amorphous Ti₆₀Ni₄₀"], "about": "Plane-wave PAW DFT, on paths that a learned potential proposed, in cells of 100 to 120 atoms that learned potentials quenched. The other methods are single points on them, and PBEsol's and RPBE's are scaled to their own volumes. This missed its check. In 16 scored cases in glasses of metals alone, the main method's mean barrier was on average 48% from the measured activation energy of diffusion (Hahn et al., 1987; Dörner and Mehrer, 1991; Sharma et al., 1994; Faupel et al., 2003; Rigoni et al., 2024), and too low in all, where our mark was 20%. So these single hops' barriers and rates shouldn't be taken for those of long-range diffusion. Changes between guests in one glass were off by a mean of 0.18 eV, or 65% of their measured size, and 8 of the 8 over 0.3 eV had the right sign. Ag's mean barrier in CuZr was 32% over a doubtful measurement that we had set aside beforehand. No solution energy was checked. Sites differ, so in nitrides and carbides a case's mean solution energy has a standard error of about 0.24 eV (34% of its typical size), and its mean barrier one of 0.23 eV (18%). In other hosts those are 0.16 eV (26%) and 0.18 eV (16%)."}, {"for": ["amorphous Co₂₀Fe₆₀B₂₀", "amorphous Co₆₉W₁₄P₁₇", "amorphous Fe₄₀Ni₄₀B₂₀", "amorphous Ni₈₀P₂₀", "amorphous Pd₈₀Si₂₀", "amorphous Ru₇₂B₂₈", "amorphous Ru₈₀P₂₀"], "about": "Plane-wave PAW DFT, on paths that a learned potential proposed, in cells of 100 to 120 atoms that learned potentials quenched. The other methods are single points on them, and PBEsol's and RPBE's are scaled to their own volumes. This missed its check. In 16 scored cases in Pd–Cu–Si and Fe–Ni–B glasses, the main method's mean barrier was on average 58% from the measured activation energy of diffusion (as tabulated by Faupel et al., Rev. Mod. Phys., 2003), and too low in all, where our mark was 25%. So these single hops' barriers and rates shouldn't be taken for those of long-range diffusion. Changes between guests in one glass were off by a mean of 0.84 eV, or 95% of their measured size, and 29 of the 45 over 0.3 eV had the right sign. No solution energy was checked. Sites differ, so in nitrides and carbides a case's mean solution energy has a standard error of about 0.24 eV (34% of its typical size), and its mean barrier one of 0.23 eV (18%). In other hosts those are 0.16 eV (26%) and 0.18 eV (16%)."}, {"for": ["amorphous Hf₄₁Si₁₁N₄₈", "amorphous MoN", "amorphous Mo₂C", "amorphous Mo₃₆Si₁₈N₄₆", "amorphous NbN", "amorphous Ru₃₇Ta₃₇N₂₆", "amorphous Ru₄₆W₂₈N₂₆", "amorphous TaB₂", "amorphous TaC", "amorphous TaN", "amorphous Ta₂N", "amorphous Ta₃₆Si₁₄N₅₀", "amorphous Ta₃₉Al₁₄N₄₇", "amorphous Ta₄N", "amorphous Ta₄N₅", "amorphous Ta₄₀W₃₅Si₂₅", "amorphous Ta₅₀C₂₅N₂₅", "amorphous Ta₅₀N₃₂O₁₈", "amorphous Ta₅₀Si₂₀N₃₀", "amorphous Ta₇₅Si₂₅", "amorphous TiB₂", "amorphous TiN", "amorphous TiSi", "amorphous Ti₃₅Al₁₅N₅₀", "amorphous Ti₃₅Si₂₂N₄₃", "amorphous Ti₃₇Al₂₇C₃₆", "amorphous Ti₃₈B₂₅N₃₇", "amorphous Ti₄₂C₁₇N₄₁", "amorphous Ti₄₂Si₈N₅₀", "amorphous Ti₄₇N₃₃O₂₀", "amorphous VN", "amorphous WN", "amorphous WSi₂", "amorphous W₂C", "amorphous W₂N", "amorphous W₃₆Si₁₄N₅₀", "amorphous W₃₉Si₂₃N₃₈", "amorphous W₄N", "amorphous W₅₀Si₂₀N₃₀", "amorphous W₆₄B₂₀N₁₆", "amorphous ZrB₂", "amorphous Zr₄₁Si₁₁N₄₈"], "about": "Plane-wave PAW DFT, on paths that a learned potential proposed, in cells of 100 to 120 atoms that learned potentials quenched. The other methods are single points on them, and PBEsol's and RPBE's are scaled to their own volumes. This missed its check. It rests on three loose measurements of Cu's activation energy, with a mark of 25% on average. The last probably includes the energy of solution, and our mean top over the element is 58% under it. We found no value that we could use for amorphous Ta–N, Ta–Si–N, Ti–Si–N, W–N or a carbide. In 32 scored cases in metallic glasses the same barrier was on average 53% off, and too low in all. So these single hops' barriers and rates shouldn't be taken for those of long-range diffusion. No solution energy was checked. Sites differ, so in nitrides and carbides a case's mean solution energy has a standard error of about 0.24 eV (34% of its typical size), and its mean barrier one of 0.23 eV (18%). In other hosts those are 0.16 eV (26%) and 0.18 eV (16%)."}]}, {"quantity": "the mean barrier of the lowest single hop that was found from where it came to rest, in eV", "methods_and_checks": [{"for": ["amorphous Al₆₀Ti₄₀", "amorphous Co₅₀Ta₅₀", "amorphous Co₅₀Zr₅₀", "amorphous Co₅₅W₄₅", "amorphous Cu₅₀Ta₅₀", "amorphous Cu₅₀Zr₅₀", "amorphous Ir₄₅Ta₅₅", "amorphous Ni₅₀Ta₅₀", "amorphous Ni₅₀Zr₅₀", "amorphous Ni₅₅W₄₅", "amorphous Ni₆₀Nb₄₀", "amorphous Ru₅₀Ta₅₀", "amorphous Ru₅₀Ti₅₀", "amorphous Ru₅₀Zr₅₀", "amorphous Ru₇₀Ta₃₀", "amorphous Ti₆₀Ni₄₀"], "about": "Plane-wave PAW DFT, on paths that a learned potential proposed, in cells of 100 to 120 atoms that learned potentials quenched. The other methods are single points on them, and PBEsol's and RPBE's are scaled to their own volumes. This missed its check. In 16 scored cases in glasses of metals alone, the main method's mean barrier was on average 48% from the measured activation energy of diffusion (Hahn et al., 1987; Dörner and Mehrer, 1991; Sharma et al., 1994; Faupel et al., 2003; Rigoni et al., 2024), and too low in all, where our mark was 20%. So these single hops' barriers and rates shouldn't be taken for those of long-range diffusion. Changes between guests in one glass were off by a mean of 0.18 eV, or 65% of their measured size, and 8 of the 8 over 0.3 eV had the right sign. Ag's mean barrier in CuZr was 32% over a doubtful measurement that we had set aside beforehand. No solution energy was checked. Sites differ, so in nitrides and carbides a case's mean solution energy has a standard error of about 0.24 eV (34% of its typical size), and its mean barrier one of 0.23 eV (18%). In other hosts those are 0.16 eV (26%) and 0.18 eV (16%)."}, {"for": ["amorphous Co₂₀Fe₆₀B₂₀", "amorphous Co₆₉W₁₄P₁₇", "amorphous Fe₄₀Ni₄₀B₂₀", "amorphous Ni₈₀P₂₀", "amorphous Pd₈₀Si₂₀", "amorphous Ru₇₂B₂₈", "amorphous Ru₈₀P₂₀"], "about": "Plane-wave PAW DFT, on paths that a learned potential proposed, in cells of 100 to 120 atoms that learned potentials quenched. The other methods are single points on them, and PBEsol's and RPBE's are scaled to their own volumes. This missed its check. In 16 scored cases in Pd–Cu–Si and Fe–Ni–B glasses, the main method's mean barrier was on average 58% from the measured activation energy of diffusion (as tabulated by Faupel et al., Rev. Mod. Phys., 2003), and too low in all, where our mark was 25%. So these single hops' barriers and rates shouldn't be taken for those of long-range diffusion. Changes between guests in one glass were off by a mean of 0.84 eV, or 95% of their measured size, and 29 of the 45 over 0.3 eV had the right sign. No solution energy was checked. Sites differ, so in nitrides and carbides a case's mean solution energy has a standard error of about 0.24 eV (34% of its typical size), and its mean barrier one of 0.23 eV (18%). In other hosts those are 0.16 eV (26%) and 0.18 eV (16%)."}, {"for": ["amorphous Hf₄₁Si₁₁N₄₈", "amorphous MoN", "amorphous Mo₂C", "amorphous Mo₃₆Si₁₈N₄₆", "amorphous NbN", "amorphous Ru₃₇Ta₃₇N₂₆", "amorphous Ru₄₆W₂₈N₂₆", "amorphous TaB₂", "amorphous TaC", "amorphous TaN", "amorphous Ta₂N", "amorphous Ta₃₆Si₁₄N₅₀", "amorphous Ta₃₉Al₁₄N₄₇", "amorphous Ta₄N", "amorphous Ta₄N₅", "amorphous Ta₄₀W₃₅Si₂₅", "amorphous Ta₅₀C₂₅N₂₅", "amorphous Ta₅₀N₃₂O₁₈", "amorphous Ta₅₀Si₂₀N₃₀", "amorphous Ta₇₅Si₂₅", "amorphous TiB₂", "amorphous TiN", "amorphous TiSi", "amorphous Ti₃₅Al₁₅N₅₀", "amorphous Ti₃₅Si₂₂N₄₃", "amorphous Ti₃₇Al₂₇C₃₆", "amorphous Ti₃₈B₂₅N₃₇", "amorphous Ti₄₂C₁₇N₄₁", "amorphous Ti₄₂Si₈N₅₀", "amorphous Ti₄₇N₃₃O₂₀", "amorphous VN", "amorphous WN", "amorphous WSi₂", "amorphous W₂C", "amorphous W₂N", "amorphous W₃₆Si₁₄N₅₀", "amorphous W₃₉Si₂₃N₃₈", "amorphous W₄N", "amorphous W₅₀Si₂₀N₃₀", "amorphous W₆₄B₂₀N₁₆", "amorphous ZrB₂", "amorphous Zr₄₁Si₁₁N₄₈"], "about": "Plane-wave PAW DFT, on paths that a learned potential proposed, in cells of 100 to 120 atoms that learned potentials quenched. The other methods are single points on them, and PBEsol's and RPBE's are scaled to their own volumes. This missed its check. It rests on three loose measurements of Cu's activation energy, with a mark of 25% on average. The last probably includes the energy of solution, and our mean top over the element is 58% under it. We found no value that we could use for amorphous Ta–N, Ta–Si–N, Ti–Si–N, W–N or a carbide. In 32 scored cases in metallic glasses the same barrier was on average 53% off, and too low in all. So these single hops' barriers and rates shouldn't be taken for those of long-range diffusion. No solution energy was checked. Sites differ, so in nitrides and carbides a case's mean solution energy has a standard error of about 0.24 eV (34% of its typical size), and its mean barrier one of 0.23 eV (18%). In other hosts those are 0.16 eV (26%) and 0.18 eV (16%)."}], "members": [{"member": "amorphous Al₆₀Ti₄₀"}, {"member": "amorphous Co₂₀Fe₆₀B₂₀"}, {"member": "amorphous Co₅₀Ta₅₀"}, {"member": "amorphous Co₅₀Zr₅₀"}, {"member": "amorphous Co₅₅W₄₅"}, {"member": "amorphous Co₆₉W₁₄P₁₇"}, {"member": "amorphous Cu₅₀Ta₅₀"}, {"member": "amorphous Cu₅₀Zr₅₀"}, {"member": "amorphous Fe₄₀Ni₄₀B₂₀"}, {"member": "amorphous Hf₄₁Si₁₁N₄₈"}, {"member": "amorphous Ir₄₅Ta₅₅"}, {"member": "amorphous MoN"}, {"member": "amorphous Mo₂C"}, {"member": "amorphous Mo₃₆Si₁₈N₄₆"}, {"member": "amorphous NbN"}, {"member": "amorphous Ni₅₀Ta₅₀", "note": "In 2 of 6 places it took a host atom's site. Its record has doubts on 1 of 6 places.", "r²SCAN": 1.37, "PBEsol": 1.36, "RPBE": 1.3}, {"member": "amorphous Ni₅₀Zr₅₀", "note": "Its record has doubts on 1 of 6 places.", "r²SCAN": 0.73, "PBEsol": 0.72, "RPBE": 0.67}, {"member": "amorphous Ni₅₅W₄₅", "note": "In 4 of 6 places it took a host atom's site. Its record has doubts on 1 of 6 places.", "PBEsol": 1.61, "RPBE": 1.44}, {"member": "amorphous Ni₆₀Nb₄₀", "note": "In 4 of 6 places it took a host atom's site. Its record has doubts on 1 of 6 places.", "r²SCAN": 1.31, "PBEsol": 1.33, "RPBE": 1.23}, {"member": "amorphous Ni₈₀P₂₀"}, {"member": "amorphous Pd₈₀Si₂₀"}, {"member": "amorphous Ru₃₇Ta₃₇N₂₆"}, {"member": "amorphous Ru₄₆W₂₈N₂₆"}, {"member": "amorphous Ru₅₀Ta₅₀"}, {"member": "amorphous Ru₅₀Ti₅₀"}, {"member": "amorphous Ru₅₀Zr₅₀"}, {"member": "amorphous Ru₇₀Ta₃₀"}, {"member": "amorphous Ru₇₂B₂₈"}, {"member": "amorphous Ru₈₀P₂₀"}, {"member": "amorphous TaB₂"}, {"member": "amorphous TaC"}, {"member": "amorphous TaN"}, {"member": "amorphous Ta₂N"}, {"member": "amorphous Ta₃₆Si₁₄N₅₀"}, {"member": "amorphous Ta₃₉Al₁₄N₄₇"}, {"member": "amorphous Ta₄N"}, {"member": "amorphous Ta₄N₅"}, {"member": "amorphous Ta₄₀W₃₅Si₂₅"}, {"member": "amorphous Ta₅₀C₂₅N₂₅"}, {"member": "amorphous Ta₅₀N₃₂O₁₈"}, {"member": "amorphous Ta₅₀Si₂₀N₃₀"}, {"member": "amorphous Ta₇₅Si₂₅"}, {"member": "amorphous TiB₂"}, {"member": "amorphous TiN"}, {"member": "amorphous TiSi"}, {"member": "amorphous Ti₃₅Al₁₅N₅₀"}, {"member": "amorphous Ti₃₅Si₂₂N₄₃"}, {"member": "amorphous Ti₃₇Al₂₇C₃₆"}, {"member": "amorphous Ti₃₈B₂₅N₃₇"}, {"member": "amorphous Ti₄₂C₁₇N₄₁"}, {"member": "amorphous Ti₄₂Si₈N₅₀"}, {"member": "amorphous Ti₄₇N₃₃O₂₀"}, {"member": "amorphous Ti₆₀Ni₄₀"}, {"member": "amorphous VN"}, {"member": "amorphous WN"}, {"member": "amorphous WSi₂"}, {"member": "amorphous W₂C"}, {"member": "amorphous W₂N"}, {"member": "amorphous W₃₆Si₁₄N₅₀"}, {"member": "amorphous W₃₉Si₂₃N₃₈"}, {"member": "amorphous W₄N"}, {"member": "amorphous W₅₀Si₂₀N₃₀"}, {"member": "amorphous W₆₄B₂₀N₁₆"}, {"member": "amorphous ZrB₂"}, {"member": "amorphous Zr₄₁Si₁₁N₄₈"}]}, {"quantity": "the mean energy at that hop's top, against the guest's element, in eV", "methods_and_checks": [{"for": ["amorphous Al₆₀Ti₄₀", "amorphous Co₅₀Ta₅₀", "amorphous Co₅₀Zr₅₀", "amorphous Co₅₅W₄₅", "amorphous Cu₅₀Ta₅₀", "amorphous Cu₅₀Zr₅₀", "amorphous Ir₄₅Ta₅₅", "amorphous Ni₅₀Ta₅₀", "amorphous Ni₅₀Zr₅₀", "amorphous Ni₅₅W₄₅", "amorphous Ni₆₀Nb₄₀", "amorphous Ru₅₀Ta₅₀", "amorphous Ru₅₀Ti₅₀", "amorphous Ru₅₀Zr₅₀", "amorphous Ru₇₀Ta₃₀", "amorphous Ti₆₀Ni₄₀"], "about": "Plane-wave PAW DFT, on paths that a learned potential proposed, in cells of 100 to 120 atoms that learned potentials quenched. The other methods are single points on them, and PBEsol's and RPBE's are scaled to their own volumes. This missed its check. In 16 scored cases in glasses of metals alone, the main method's mean barrier was on average 48% from the measured activation energy of diffusion (Hahn et al., 1987; Dörner and Mehrer, 1991; Sharma et al., 1994; Faupel et al., 2003; Rigoni et al., 2024), and too low in all, where our mark was 20%. So these single hops' barriers and rates shouldn't be taken for those of long-range diffusion. Changes between guests in one glass were off by a mean of 0.18 eV, or 65% of their measured size, and 8 of the 8 over 0.3 eV had the right sign. Ag's mean barrier in CuZr was 32% over a doubtful measurement that we had set aside beforehand. No solution energy was checked. Sites differ, so in nitrides and carbides a case's mean solution energy has a standard error of about 0.24 eV (34% of its typical size), and its mean barrier one of 0.23 eV (18%). In other hosts those are 0.16 eV (26%) and 0.18 eV (16%)."}, {"for": ["amorphous Co₂₀Fe₆₀B₂₀", "amorphous Co₆₉W₁₄P₁₇", "amorphous Fe₄₀Ni₄₀B₂₀", "amorphous Ni₈₀P₂₀", "amorphous Pd₈₀Si₂₀", "amorphous Ru₇₂B₂₈", "amorphous Ru₈₀P₂₀"], "about": "Plane-wave PAW DFT, on paths that a learned potential proposed, in cells of 100 to 120 atoms that learned potentials quenched. The other methods are single points on them, and PBEsol's and RPBE's are scaled to their own volumes. This missed its check. In 16 scored cases in Pd–Cu–Si and Fe–Ni–B glasses, the main method's mean barrier was on average 58% from the measured activation energy of diffusion (as tabulated by Faupel et al., Rev. Mod. Phys., 2003), and too low in all, where our mark was 25%. So these single hops' barriers and rates shouldn't be taken for those of long-range diffusion. Changes between guests in one glass were off by a mean of 0.84 eV, or 95% of their measured size, and 29 of the 45 over 0.3 eV had the right sign. No solution energy was checked. Sites differ, so in nitrides and carbides a case's mean solution energy has a standard error of about 0.24 eV (34% of its typical size), and its mean barrier one of 0.23 eV (18%). In other hosts those are 0.16 eV (26%) and 0.18 eV (16%)."}, {"for": ["amorphous Hf₄₁Si₁₁N₄₈", "amorphous MoN", "amorphous Mo₂C", "amorphous Mo₃₆Si₁₈N₄₆", "amorphous NbN", "amorphous Ru₃₇Ta₃₇N₂₆", "amorphous Ru₄₆W₂₈N₂₆", "amorphous TaB₂", "amorphous TaC", "amorphous TaN", "amorphous Ta₂N", "amorphous Ta₃₆Si₁₄N₅₀", "amorphous Ta₃₉Al₁₄N₄₇", "amorphous Ta₄N", "amorphous Ta₄N₅", "amorphous Ta₄₀W₃₅Si₂₅", "amorphous Ta₅₀C₂₅N₂₅", "amorphous Ta₅₀N₃₂O₁₈", "amorphous Ta₅₀Si₂₀N₃₀", "amorphous Ta₇₅Si₂₅", "amorphous TiB₂", "amorphous TiN", "amorphous TiSi", "amorphous Ti₃₅Al₁₅N₅₀", "amorphous Ti₃₅Si₂₂N₄₃", "amorphous Ti₃₇Al₂₇C₃₆", "amorphous Ti₃₈B₂₅N₃₇", "amorphous Ti₄₂C₁₇N₄₁", "amorphous Ti₄₂Si₈N₅₀", "amorphous Ti₄₇N₃₃O₂₀", "amorphous VN", "amorphous WN", "amorphous WSi₂", "amorphous W₂C", "amorphous W₂N", "amorphous W₃₆Si₁₄N₅₀", "amorphous W₃₉Si₂₃N₃₈", "amorphous W₄N", "amorphous W₅₀Si₂₀N₃₀", "amorphous W₆₄B₂₀N₁₆", "amorphous ZrB₂", "amorphous Zr₄₁Si₁₁N₄₈"], "about": "Plane-wave PAW DFT, on paths that a learned potential proposed, in cells of 100 to 120 atoms that learned potentials quenched. The other methods are single points on them, and PBEsol's and RPBE's are scaled to their own volumes. This missed its check. It rests on three loose measurements of Cu's activation energy, with a mark of 25% on average. The last probably includes the energy of solution, and our mean top over the element is 58% under it. We found no value that we could use for amorphous Ta–N, Ta–Si–N, Ti–Si–N, W–N or a carbide. In 32 scored cases in metallic glasses the same barrier was on average 53% off, and too low in all. So these single hops' barriers and rates shouldn't be taken for those of long-range diffusion. No solution energy was checked. Sites differ, so in nitrides and carbides a case's mean solution energy has a standard error of about 0.24 eV (34% of its typical size), and its mean barrier one of 0.23 eV (18%). In other hosts those are 0.16 eV (26%) and 0.18 eV (16%)."}], "members": [{"member": "amorphous Al₆₀Ti₄₀"}, {"member": "amorphous Co₂₀Fe₆₀B₂₀"}, {"member": "amorphous Co₅₀Ta₅₀"}, {"member": "amorphous Co₅₀Zr₅₀"}, {"member": "amorphous Co₅₅W₄₅"}, {"member": "amorphous Co₆₉W₁₄P₁₇"}, {"member": "amorphous Cu₅₀Ta₅₀"}, {"member": "amorphous Cu₅₀Zr₅₀"}, {"member": "amorphous Fe₄₀Ni₄₀B₂₀"}, {"member": "amorphous Hf₄₁Si₁₁N₄₈"}, {"member": "amorphous Ir₄₅Ta₅₅"}, {"member": "amorphous MoN"}, {"member": "amorphous Mo₂C"}, {"member": "amorphous Mo₃₆Si₁₈N₄₆"}, {"member": "amorphous NbN"}, {"member": "amorphous Ni₅₀Ta₅₀", "note": "In 2 of 6 places it took a host atom's site. Its record has doubts on 1 of 6 places.", "r²SCAN": 1.34, "RPBE": 1.21}, {"member": "amorphous Ni₅₀Zr₅₀", "note": "Its record has doubts on 1 of 6 places.", "r²SCAN": 0.33, "PBEsol": 0.28}, {"member": "amorphous Ni₅₅W₄₅", "note": "In 4 of 6 places it took a host atom's site. Its record has doubts on 1 of 6 places.", "PBEsol": 1.5, "RPBE": 1.42}, {"member": "amorphous Ni₆₀Nb₄₀", "note": "In 4 of 6 places it took a host atom's site. Its record has doubts on 1 of 6 places.", "r²SCAN": 1.43, "PBEsol": 1.39, "RPBE": 1.31}, {"member": "amorphous Ni₈₀P₂₀"}, {"member": "amorphous Pd₈₀Si₂₀"}, {"member": "amorphous Ru₃₇Ta₃₇N₂₆"}, {"member": "amorphous Ru₄₆W₂₈N₂₆"}, {"member": "amorphous Ru₅₀Ta₅₀"}, {"member": "amorphous Ru₅₀Ti₅₀"}, {"member": "amorphous Ru₅₀Zr₅₀"}, {"member": "amorphous Ru₇₀Ta₃₀"}, {"member": "amorphous Ru₇₂B₂₈"}, {"member": "amorphous Ru₈₀P₂₀"}, {"member": "amorphous TaB₂"}, {"member": "amorphous TaC"}, {"member": "amorphous TaN"}, {"member": "amorphous Ta₂N"}, {"member": "amorphous Ta₃₆Si₁₄N₅₀"}, {"member": "amorphous Ta₃₉Al₁₄N₄₇"}, {"member": "amorphous Ta₄N"}, {"member": "amorphous Ta₄N₅"}, {"member": "amorphous Ta₄₀W₃₅Si₂₅"}, {"member": "amorphous Ta₅₀C₂₅N₂₅"}, {"member": "amorphous Ta₅₀N₃₂O₁₈"}, {"member": "amorphous Ta₅₀Si₂₀N₃₀"}, {"member": "amorphous Ta₇₅Si₂₅"}, {"member": "amorphous TiB₂"}, {"member": "amorphous TiN"}, {"member": "amorphous TiSi"}, {"member": "amorphous Ti₃₅Al₁₅N₅₀"}, {"member": "amorphous Ti₃₅Si₂₂N₄₃"}, {"member": "amorphous Ti₃₇Al₂₇C₃₆"}, {"member": "amorphous Ti₃₈B₂₅N₃₇"}, {"member": "amorphous Ti₄₂C₁₇N₄₁"}, {"member": "amorphous Ti₄₂Si₈N₅₀"}, {"member": "amorphous Ti₄₇N₃₃O₂₀"}, {"member": "amorphous Ti₆₀Ni₄₀"}, {"member": "amorphous VN"}, {"member": "amorphous WN"}, {"member": "amorphous WSi₂"}, {"member": "amorphous W₂C"}, {"member": "amorphous W₂N"}, {"member": "amorphous W₃₆Si₁₄N₅₀"}, {"member": "amorphous W₃₉Si₂₃N₃₈"}, {"member": "amorphous W₄N"}, {"member": "amorphous W₅₀Si₂₀N₃₀"}, {"member": "amorphous W₆₄B₂₀N₁₆"}, {"member": "amorphous ZrB₂"}, {"member": "amorphous Zr₄₁Si₁₁N₄₈"}]}]}